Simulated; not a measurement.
{"material": "amorphous Hf₀.₆B₀.₄O₁.₈ on GaN", "family": "amorphous insulators on GaN and silicon carbide", "design": {"channel": "GaN", "host": "Hf", "guest": "B", "share": 0.4, "nitrogen": 0}, "what": "one cell of amorphous Hf₀.₆B₀.₄O₁.₈", "formula": "Hf24B16O72", "method": "Quenched from the melt with the learned potential PET-MAD, which also gave the vibrations, and relaxed with its cell in r²SCAN (our DFT code). The gap with vibrations is from one snapshot, so its difference from the gap at rest is noisy. A gap is at Γ. It passes over one filled level for every 20 anions, and up to as many empty ones that are spread over fewer than ten atoms. The optical permittivity is from r²SCAN in VASP.", "check_against_measurements": {"summary": "Barriers for holes were compared with 18 photoemission values from three groups, mostly of simple oxides on GaN. A change of insulator within one group's values was 0.63 eV off, against 1.03 eV for predicting no change, but among the metal oxides alone it was hardly better than predicting no change. Barriers for electrons failed the same check (1.6 eV off, no better than no change), and oxynitrides, the interface's own dipole and the other properties are unchecked.", "properties": {"barrier for holes": {"bar": "missed, with an error in a change of 0.63 eV, where 0.5 was allowed and predicting no change gives 1.03", "least_change_taken_as_resolved": "0.65 eV"}}, "failed": {"barrier for electrons": "an error in a change of 1.63 eV, against a bar of 0.50 and 1.60 for predicting no change"}}, "known_limit": "Against 12 measured cases on GaN and SiC, ten of this method's conduction edges were within about 0.8 eV, as often high as low. MgO's was about 3 eV too low, and that of an oxide of Al and Ti 1.5 eV too high. So a change in the barrier for electrons between insulators was no better than predicting none.", "caveats": ["By our own rule, a cell is partly crystallised if its cations' strongest Bragg peak is over half a perfect crystal's. Glassy ones have 0.15 to 0.4 of it, and some lie between.", "The hybrid's gaps of these glasses can miss those of real films by about 2 eV either way. Silica's is 9.9 eV against a measured 8.9 (Afanas'ev and Stesmans, 2000), and MgO's barriers on GaN are 2.3 eV for holes and 0.1 for electrons, against a measured 1.2 and 2.8 (Supardan and colleagues, 2019)."], "quench_ps": 13.8, "partly_crystallised": false, "density_g_cm3": 6.417, "optical_permittivity_zz": 3.28, "gap_ev": {"r2scan": 4.562, "hse06": 5.702, "dielectric_dependent_pbe0": 6.998, "dielectric_dependent_pbe0_with_vibrations": 6.698}, "cations": {"B": {"anions_around": 3.062, "median_bond_angstrom": 1.377}, "Hf": {"anions_around": 6.625, "median_bond_angstrom": 2.127}}, "largest_force_left_ev_angstrom": 0.221, "structure_from_learned_potential": {"lattice_angstrom": [[11.508, 0.0, 0.0], [0.0, 11.508, 0.0], [0.0, 0.0, 11.508]], "sites_fractional": [["O", 0.8508, 0.0526, 0.3063], ["O", 0.5717, 0.2817, 0.5197], ["O", 0.904, 0.1853, 0.6422], ["Hf", 0.7777, 0.5979, 0.1501], ["B", 0.461, 0.1585, 0.3163], ["O", 0.0131, 0.0087, 0.6275], ["O", 0.5521, 0.8905, 0.0107], ["Hf", 0.1189, 0.7086, 0.3903], ["B", 0.8671, 0.3122, 0.3623], ["O", 0.2067, 0.3647, 0.1989], ["B", 0.4881, 0.3754, 0.8276], ["O", 0.537, 0.8037, 0.2987], ["O", 0.3218, 0.3199, 0.5039], ["B", 0.5777, 0.3974, 0.4927], ["B", 0.5891, 0.9916, 0.0684], ["B", 0.5946, 0.0433, 0.7401], ["Hf", 0.5484, 0.6166, 0.681], ["O", 0.7867, 0.3576, 0.6583], ["Hf", 0.9681, 0.3323, 0.7322], ["O", 0.4158, 0.7353, 0.7377], ["O", 0.3698, 0.6369, 0.3086], ["O", 0.4261, 0.5969, 0.5602], ["Hf", 0.6476, 0.584, 0.9215], ["Hf", 0.2513, 0.2537, 0.3373], ["O", 0.2833, 0.5099, 0.8932], ["O", 0.6112, 0.5958, 0.2372], ["O", 0.8413, 0.7269, 0.2301], ["B", 0.2713, 0.455, 0.1521], ["O", 0.7814, 0.2445, 0.4098], ["O", 0.037, 0.5993, 0.2977], ["O", 0.9739, 0.4769, 0.8306], ["O", 0.2323, 0.3686, 0.7459], ["O", 0.5408, 0.0968, 0.0479], ["O", 0.0989, 0.7529, 0.5769], ["O", 0.2139, 0.5985, 0.4822], ["Hf", 0.7348, 0.2036, 0.5745], ["Hf", 0.1993, 0.441, 0.5575], ["O", 0.4807, 0.3082, 0.9255], ["O", 0.5206, 0.4921, 0.8279], ["O", 0.7425, 0.8715, 0.4167], ["O", 0.0828, 0.1712, 0.0555], ["B", 0.2119, 0.2554, 0.8077], ["O", 0.0407, 0.4093, 0.6081], ["O", 0.6258, 0.9297, 0.7111], ["O", 0.2555, 0.1088, 0.5584], ["O", 0.7175, 0.5364, 0.7446], ["Hf", 0.5453, 0.7561, 0.1355], ["Hf", 0.5023, 0.856, 0.8393], ["O", 0.2643, 0.9013, 0.6304], ["O", 0.5058, 0.0414, 0.8211], ["Hf", 0.7119, 0.1204, 0.2378], ["O", 0.0029, 0.9367, 0.1996], ["O", 0.467, 0.3288, 0.7218], ["O", 0.2087, 0.7598, 0.9269], ["O", 0.6705, 0.9716, 0.1519], ["B", 0.8817, 0.4717, 0.9016], ["B", 0.1924, 0.1842, 0.0188], ["O", 0.1297, 0.1455, 0.3005], ["B", 0.3214, 0.7298, 0.252], ["O", 0.4834, 0.6552, 0.9925], ["O", 0.692, 0.7058, 0.047], ["Hf", 0.7949, 0.3286, 0.081], ["O", 0.2358, 0.561, 0.6977], ["O", 0.3619, 0.0995, 0.3554], ["O", 0.361, 0.7561, 0.1418], ["O", 0.6661, 0.2932, 0.2015], ["O", 0.2116, 0.5521, 0.1198], ["O", 0.5656, 0.1108, 0.3289], ["O", 0.9855, 0.8247, 0.4329], ["O", 0.3483, 0.9065, 0.9001], ["Hf", 0.1682, 0.0385, 0.7005], ["Hf", 0.5415, 0.4204, 0.2148], ["Hf", 0.0295, 0.4334, 0.2737], ["Hf", 0.3051, 0.6414, 0.0025], ["O", 0.6248, 0.7151, 0.5564], ["O", 0.1564, 0.946, 0.8444], ["B", 0.2343, 0.8708, 0.8928], ["Hf", 0.2914, 0.7181, 0.6118], ["O", 0.6555, 0.4602, 0.0663], ["B", 0.7163, 0.4522, 0.6647], ["O", 0.2883, 0.1245, 0.0583], ["B", 0.914, 0.0679, 0.6164], ["O", 0.3902, 0.4525, 0.1393], ["O", 0.1005, 0.2105, 0.7662], ["O", 0.5448, 0.4545, 0.3953], ["B", 0.9907, 0.7965, 0.5553], ["Hf", 0.7362, 0.853, 0.5787], ["O", 0.8944, 0.4223, 0.3909], ["Hf", 0.4048, 0.2121, 0.6132], ["O", 0.4777, 0.0572, 0.5712], ["O", 0.8272, 0.5631, 0.9575], ["O", 0.8075, 0.0288, 0.5764], ["O", 0.892, 0.4568, 0.149], ["O", 0.1371, 0.3773, 0.4024], ["O", 0.8365, 0.3571, 0.9129], ["O", 0.2261, 0.2639, 0.9304], ["Hf", 0.8762, 0.8764, 0.3026], ["O", 0.3044, 0.165, 0.7702], ["O", 0.6203, 0.7211, 0.8133], ["O", 0.3932, 0.8003, 0.485], ["Hf", 0.5082, 0.6739, 0.4065], ["Hf", 0.3568, 0.9752, 0.4918], ["B", 0.2505, 0.4833, 0.7873], ["O", 0.2338, 0.7946, 0.2998], ["O", 0.433, 0.2685, 0.2746], ["O", 0.6287, 0.4694, 0.5804], ["Hf", 0.4112, 0.1516, 0.9387], ["O", 0.9324, 0.2703, 0.2681], ["O", 0.8289, 0.1622, 0.1005], ["O", 0.6465, 0.1421, 0.7092], ["O", 0.8924, 0.7927, 0.6179], ["Hf", 0.9983, 0.1065, 0.1954]]}, "structure_after_r2scan": {"lattice_angstrom": [[10.9, -0.179, -0.207], [-0.179, 11.165, 0.529], [-0.207, 0.529, 11.957]], "sites_fractional": [["O", 0.832, 0.0462, 0.3056], ["O", 0.5667, 0.3023, 0.5076], ["O", 0.8928, 0.1777, 0.6468], ["Hf", 0.8282, 0.6085, 0.192], ["B", 0.4629, 0.1595, 0.3186], ["O", 0.0048, 0.0008, 0.6262], ["O", 0.6, 0.8902, 0.9823], ["Hf", 0.125, 0.756, 0.3418], ["B", 0.8705, 0.3434, 0.3344], ["O", 0.2191, 0.3413, 0.1967], ["B", 0.4831, 0.3837, 0.8333], ["O", 0.544, 0.7657, 0.2986], ["O", 0.3263, 0.3334, 0.5134], ["B", 0.5685, 0.4243, 0.4758], ["B", 0.612, 0.978, 0.0515], ["B", 0.5957, 0.0586, 0.744], ["Hf", 0.5155, 0.5881, 0.6914], ["O", 0.7881, 0.3654, 0.6331], ["Hf", 0.9843, 0.3232, 0.7128], ["O", 0.3969, 0.7131, 0.754], ["O", 0.3133, 0.6535, 0.3168], ["O", 0.3797, 0.5783, 0.5638], ["Hf", 0.6768, 0.5929, 0.919], ["Hf", 0.2565, 0.266, 0.3623], ["O", 0.2606, 0.5049, 0.8939], ["O", 0.6407, 0.5772, 0.2127], ["O", 0.8014, 0.7609, 0.2515], ["B", 0.279, 0.4373, 0.1418], ["O", 0.8101, 0.2724, 0.4139], ["O", 0.0279, 0.6384, 0.2557], ["O", 0.966, 0.4853, 0.7651], ["O", 0.1728, 0.3528, 0.7886], ["O", 0.5788, 0.0946, 0.0389], ["O", 0.0861, 0.7674, 0.6493], ["O", 0.1611, 0.6436, 0.486], ["Hf", 0.7293, 0.2101, 0.5549], ["Hf", 0.2074, 0.4745, 0.5328], ["O", 0.4773, 0.2869, 0.9076], ["O", 0.5106, 0.5, 0.8604], ["O", 0.7134, 0.8578, 0.4549], ["O", 0.1063, 0.1258, 0.1045], ["B", 0.194, 0.2271, 0.8261], ["O", 0.064, 0.3744, 0.5787], ["O", 0.6383, 0.945, 0.7308], ["O", 0.2578, 0.1196, 0.5688], ["O", 0.6922, 0.5136, 0.7354], ["Hf", 0.5904, 0.7518, 0.1395], ["Hf", 0.5066, 0.8417, 0.8398], ["O", 0.2879, 0.9065, 0.6576], ["O", 0.4997, 0.0419, 0.8143], ["Hf", 0.6967, 0.1106, 0.2031], ["O", 0.0302, 0.92, 0.2922], ["O", 0.4587, 0.3797, 0.7178], ["O", 0.2251, 0.7495, 0.9432], ["O", 0.6575, 0.9359, 0.1568], ["B", 0.8982, 0.4721, 0.8567], ["B", 0.2135, 0.1381, 0.0536], ["O", 0.1186, 0.1561, 0.3524], ["B", 0.3179, 0.7348, 0.221], ["O", 0.5107, 0.6875, 0.9717], ["O", 0.7412, 0.6881, 0.0509], ["Hf", 0.8191, 0.3446, 0.0635], ["O", 0.2099, 0.5437, 0.6984], ["O", 0.3569, 0.1025, 0.3615], ["O", 0.3958, 0.7185, 0.1356], ["O", 0.6841, 0.2932, 0.1997], ["O", 0.205, 0.5347, 0.1162], ["O", 0.5684, 0.1032, 0.3188], ["O", 0.9798, 0.7877, 0.4701], ["O", 0.3581, 0.9203, 0.923], ["Hf", 0.1628, 0.0276, 0.7085], ["Hf", 0.5591, 0.4178, 0.204], ["Hf", 0.0655, 0.4645, 0.2292], ["Hf", 0.3342, 0.6214, 0.9928], ["O", 0.5648, 0.725, 0.5717], ["O", 0.1533, 0.9368, 0.8569], ["B", 0.2412, 0.8688, 0.9111], ["Hf", 0.2561, 0.7245, 0.6271], ["O", 0.6661, 0.4447, 0.0412], ["B", 0.7105, 0.4553, 0.6453], ["O", 0.3251, 0.0967, 0.0891], ["B", 0.9013, 0.0618, 0.618], ["O", 0.3991, 0.454, 0.113], ["O", 0.085, 0.17, 0.7817], ["O", 0.5218, 0.4838, 0.3811], ["B", 0.979, 0.7713, 0.5893], ["Hf", 0.7092, 0.8361, 0.6169], ["O", 0.8632, 0.4666, 0.3189], ["Hf", 0.4182, 0.2241, 0.6288], ["O", 0.4932, 0.074, 0.5658], ["O", 0.8503, 0.5637, 0.9045], ["O", 0.7894, 0.0251, 0.5733], ["O", 0.9263, 0.4827, 0.1096], ["O", 0.159, 0.4244, 0.3755], ["O", 0.8777, 0.3518, 0.9052], ["O", 0.2264, 0.2024, 0.9446], ["Hf", 0.8522, 0.8709, 0.3611], ["O", 0.3031, 0.1716, 0.7728], ["O", 0.6332, 0.7222, 0.7843], ["O", 0.341, 0.8124, 0.4747], ["Hf", 0.4652, 0.6829, 0.4236], ["Hf", 0.3535, 0.9903, 0.5088], ["B", 0.2139, 0.4718, 0.797], ["O", 0.2359, 0.8224, 0.2182], ["O", 0.4425, 0.2795, 0.2859], ["O", 0.6255, 0.4946, 0.5556], ["Hf", 0.4066, 0.1219, 0.9374], ["O", 0.9524, 0.2984, 0.26], ["O", 0.8467, 0.1673, 0.1096], ["O", 0.6289, 0.1705, 0.7021], ["O", 0.8682, 0.7651, 0.6393], ["Hf", 0.0041, 0.102, 0.237]]}, "run_times": ["r²SCAN and HSE06 on the channel's crystal in our DFT code (4 atoms): 11 s on 16 vCPUs (Intel Xeon).", "melt, quench and vibrations of the glass with PET-MAD, 6 runs (112 atoms): 1,293 to 2,456 s each on 4 vCPUs (AMD EPYC, Intel Xeon).", "r²SCAN relaxation of the glass in our DFT code, 6 runs (112 atoms): 254 to 1,064 s each on 16 vCPUs (AMD EPYC, Intel Xeon).", "levels of the glass in our DFT code, once with HSE06 and twice with dielectric-dependent PBE0, 6 runs (112 atoms): 406 to 943 s each on 16 vCPUs (AMD EPYC, Intel Xeon).", "melt and quench of the insulator on the channel with PET-MAD, 10 runs (289 atoms): 591 to 1,967 s each on 16 vCPUs (AMD EPYC, Intel Xeon).", "r²SCAN relaxation of the stack in our DFT code, 10 runs (379 atoms): 438 to 1,733 s each on 16 vCPUs (Intel Xeon)."]}